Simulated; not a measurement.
{"formula": "Au2TiAl", "space_group": "Fm-3m", "property": "surface energy and work function", "of": {"face": "(1 0 0)", "termination": "half a plane of Au, with TiAl at 1.60 Å beneath it as cut"}, "method": {"name": "r²SCAN on a slab", "program": "dft", "known_error": "In our r²SCAN tests, work functions were 0.2 eV too low on average and up to 0.7 (37 faces of 16 crystals), and five elements' mean surface energies within 21% of measurement; compounds' are untested."}, "notes": ["The surface stress is rough: in our test on one face of a metal, it went from 0.8 to 1.9 N/m with the mesh and the thickness.", "The cut leaves half of one plane on each side, and a face that ends in a whole plane can have very different values.", "The cut breaks 29.2 Au–Au (3.21 Å), 19.5 Au–Al (2.78 Å), 19.5 Au–Ti (2.78 Å) and 9.7 Ti–Al (3.21 Å) bonds per nm², for the two new faces together.", "The slab is bare and stoichiometric. A learned potential (PET-OMat) chose its cut and starting positions, from which r²SCAN relaxed it. A reconstruction may have been missed, and no other thickness was tried.", "The values leave out spin–orbit coupling."], "structure": {"cell": {"a": 6.412}, "sites": [["Au", "8c", 0.25, 0.25, 0.25], ["Ti", "4a", 0, 0, 0], ["Al", "4b", 0.5, 0.5, 0.5]], "relaxed_in": "r²SCAN", "starting_structure": "a calculated one from the Materials Project", "slab": {"atoms": 20, "thickness_A": 16.0, "surface_cell": {"a": 4.53, "b": 4.53, "gamma": 90.0}}}, "values": {"surface_energy_J_per_m2": 1.71, "work_function_eV": 4.7, "tensile_surface_stress_averaged_over_directions_N_per_m": 1.5, "outer_atoms_move_out_from_slab_middle_A": {"Au": -0.26}}, "ground_state": {"method": "r²SCAN", "program": "dft", "energy_above_hull_meV_per_atom": 41, "magnetic_order": "none"}, "notes_on_the_results": {"notes": ["Another cut of this face gives 1.67 J/m², as the mean of its two sides."]}, "run_times": {"this_property": ["The learned potential PET-OMat, first guess at the structure, which DFT may not use (4 atoms): 7 s on 4 vCPUs (Intel Xeon).", "The learned potential PET-OMat, screening and relaxations of candidate slabs, 3 runs (at most 112 atoms): from 24 s (1 face) to 2.3 min (8 faces) on 16 vCPUs, summing to 3.5 min.", "r²SCAN relaxation in a fixed cell, 3 runs (cell with vacuum): from 21 s (20 atoms, 64 k-points, 4 steps) to 39 s (28 atoms, 48 k-points, 5 steps) on 16 vCPUs (AMD EPYC), summing to 87 s.", "r²SCAN single point, 3 runs (cell with vacuum): from 21 s (20 atoms, 144 k-points) to 31 s (28 atoms, 108 k-points) on 16 vCPUs (AMD EPYC), summing to 78 s.", "r²SCAN single point (4 atoms, 3,024 k-points): 30 s on 4 vCPUs (AMD EPYC).", "r²SCAN single point, 5 runs: from 15 s (4 atoms, 2,592 k-points) to 94 s (32 atoms, 84 k-points, cell with vacuum) on 4 vCPUs, summing to 4.0 min.", "r²SCAN relaxation in a fixed cell (16 atoms, 64 k-points, cell with vacuum, 6 steps): 54 s on 4 vCPUs (Intel Xeon 6975P-C).", "r²SCAN relaxation in a fixed cell (32 atoms, 40 k-points, cell with vacuum, 5 steps): 5 s on one H100 GPU.", "Together these used 2.0 vCPU-hours and 5 s of an H100.", "These runs were for 5 cuts of its faces together."]}}